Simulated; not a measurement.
{"title": "H₂O forming from OH and a neighbouring OH, on bare β-Ga₂O₃(010) (after 2 HCl)", "sort": "an anion's removal by a neighbour's proton", "process": "chemical etching, by neutral molecules or atoms in a vacuum, with no ions, light or solvent", "equation": "*OH + *OH → *O + H₂O(g)", "notation": "A star marks an atom that is bound to the rest of the solid, a dot a dangling bond, and (g) one molecule or atom in the gas.", "surface": "bare β-Ga₂O₃(010). The surface had already been through *Ga + *O + HCl(g) → *Ga–Cl + *O–H. Then came *Ga + *O + HCl(g) → *Ga–Cl + *O–H. Each earlier step gave the lowest such product that a search found, whatever its barrier. Their halogens were then tried in other places nearby, which gave no form over 0.1 eV lower.", "series": [{"series": "An anion takes a neighbour's proton and leaves (the earlier steps: 2 × HCl)", "what_changes": "the surface and its site", "here": "bare β-Ga₂O₃(010); OH"}], "method": {"slab": "The slab was cut from the bulk crystal, with 6 planes, of which the lowest 2 are held. Its back is bare and relaxed. For this record DFT relaxed all but the 40 held atoms of the slab's 124 (Ga₄₈H₂O₇₂Cl₂), in a periodic cell of 11.59 by 12.21 Å at 104° (1.37 nm²) that is 22.5 Å high. The cell's sides and the held atoms' places were set beforehand, with our DFT code, another plane-wave PAW code.", "dft": "Plane-wave PAW DFT in VASP 6.6.1, with a cutoff of 500 eV, the Γ point alone, Gaussian smearing of 0.01 eV and a dipole correction. Each gas is one molecule in a box, at the same cutoff. The PAW datasets are VASP's Cl_h, Ga_d, H_GW and O_GW_new, whose projectors are applied in real space on slabs. Structures were converged on r²SCAN+rVV10's own forces, to 0.03 eV/Å unless a doubt says otherwise, by our optimiser, in which a learned potential only chooses the next point. Each energy is then a single point from a fresh start, with its total moment held at a whole number. Where a closed shell on a slab had orbitals that polarise easily, or a narrow gap, a start with opposed moments was tried too, and a triplet if that won, if the gap was narrow or, in r²SCAN+rVV10, if one atom had filled and empty levels close together. A molecule with a small gap was tried at other total moments. Other methods began from r²SCAN+rVV10's moments, and on a slab kept an open shell's total. The lowest state is given, and that search can miss a lower one. The values in HSE06-D3(BJ), rev-vdW-DF2 and RPBE are such single points on r²SCAN+rVV10's structures, and not those methods' own minima or saddles. RPBE has no dispersion term, so can put a state that dispersion binds, as it does a large adsorbed molecule, far too high. Short launches in RPBE start each run, seed its spins, and print the charges of r²SCAN+rVV10's orbitals, which they then hold still. Their energies and forces, of which VASP can warn, aren't used. HSE06's exact exchange is on VASP's coarser grid (PRECFOCK = Fast), which by an estimate puts about 1% of such cases off by 0.02 to 0.05 eV, or over 10% of a small value.", "search": "Paths were searched with the potential PET-MAD (PET-MAD-S 1.6, learned from r²SCAN without spin), with D3(BJ) added. From 2 choices of reacting atoms it relaxed 96 poses with the bonds half made, tried to climb from 3 of them to saddles, and drove the bonds from 10 other starts, and found 12 paths, repeats included. 5 of the lowest paths were then tried in DFT. The record gives the lowest, preferring those without side reactions. Each saddle has a negative curvature in DFT, and was followed down on both sides. A lower path, or another reaction altogether, may exist. Beside those counts, a second search from 22 new starts, with another learned potential, offered DFT two further paths. The path that is given came from it. The lowest product was also sought by a second search, from new starts.", "zero_point_terms": "They are harmonic, from the vibrations of 12 atoms at and around the reacting bonds, with all the others held. DFT's are from central differences of 0.03 Å, which soften the turning of an X–H, so that a free H₂'s or HF's reads up to about 200i cm⁻¹. "}, "known_errors": ["This sort of step hasn't been checked against measurements. Where 17 saddles from the same search were set against experiments, mostly for small molecules on silicon and metals, r²SCAN+rVV10's energy from the gas was off by 0.38 eV on average (70% of their mean size), and too low in 16. These checks, and any counts of repeated searches, are from calculations in our DFT code, another code. The quickest 26 of 28 steps that were searched afresh in both codes had the same sort of outcome, though in one a search found only a part of the path. Their r²SCAN+rVV10 barriers and other energies differed by a mean 0.018 eV (under 2%), and by at most 0.05 eV but for two reaction energies (0.13 and 0.28 eV), whose searches probably found different products. The other 2 weren't compared.", "In a random 44 steps with a whole barrier, a harder search from another seed moved that by a mean 0.04 eV (3%), and lowered no highest saddle by over 0.05 eV, but in two it found only a barrier 0.3 or 0.5 eV (5 or 48%) higher. Of eight with a partial or stray path, it lowered one by 1.05 eV (75% of those barriers' mean). Of 11 with no barrier, it gave a saddle in one. ", "Energies are electronic ones, extrapolated to no smearing, with no zero-point, thermal or entropy terms and no spin–orbit coupling. They hold for this slab and coverage, and the slab's size wasn't varied for this case.", "A surface that earlier steps prepared may not be in its lowest form. "], "doubts": ["Some of these results are doubtful; see the notes after them."], "reacting_bonds": {"mechanism_searched": "A proton moves from OH to OH, which leaves as H₂O.", "site_and_mechanism": "directly", "bonds_to_form": ["O113–H124"], "bonds_to_break": ["O111–H124"], "bonds_free_to_break_or_stay": ["O113–Ga101", "O113–Ga103"]}, "outcome": "One saddle was found on the path. The step's largest rise is from the surface before the step to the products apart. Once what leaves is taken away, Cl121 moves by 1.3 Å and bonds to Ga101. No path with both motions was calculated, and one may rise higher.", "values": [{"quantity": "barrier, for a later part of the step", "definition": "The energy of the saddle less that of the surface before the step. The path itself starts 0.85 eV above the latter, and no barrier between those two was calculated.", "eV": {"r²SCAN+rVV10": 1.44, "HSE06-D3(BJ)": 1.49, "rev-vdW-DF2": 1.37, "RPBE": 1.6}, "agreement": "The slab's 3 methods with dispersion span 0.12 eV, or 8% of r²SCAN+rVV10's value.", "zero_point_term_to_add_eV": {"r²SCAN+rVV10": -0.03}}, {"quantity": "reverse barrier, for a part of the step", "definition": "The energy of the saddle less that of the path's end.", "eV": {"r²SCAN+rVV10": 0.39, "HSE06-D3(BJ)": 0.43, "rev-vdW-DF2": 0.4, "RPBE": 0.57}, "agreement": "The slab's 3 methods with dispersion span 0.04 eV, or 10% of r²SCAN+rVV10's value.", "zero_point_term_to_add_eV": {"r²SCAN+rVV10": -0.03}}, {"quantity": "largest rise", "definition": "Each method's own largest rise from one state to a later one, between the reactants and the products, among the states that it calculated. In r²SCAN+rVV10 it's from the surface before the step to the products apart.", "eV": {"r²SCAN+rVV10": 2.5, "HSE06-D3(BJ)": 2.44, "rev-vdW-DF2": 2.25, "RPBE": 2.0}, "agreement": "The slab's 3 methods with dispersion span 0.25 eV, or 10% of r²SCAN+rVV10's value.", "zero_point_term_to_add_eV": {"r²SCAN+rVV10": -0.11}}, {"quantity": "reaction energy", "definition": "The energy of the products apart less that of the surface before the step. It's negative where the step releases energy. The surface after was relaxed from this path's end, and may not be in its lowest form.", "eV": {"r²SCAN+rVV10": 2.5, "HSE06-D3(BJ)": 2.44, "rev-vdW-DF2": 2.25, "RPBE": 2.0}, "agreement": "The slab's 3 methods with dispersion agree on the sign, and span 0.25 eV, or 10% of r²SCAN+rVV10's value. RPBE, without dispersion, has the same sign as r²SCAN+rVV10.", "zero_point_term_to_add_eV": {"r²SCAN+rVV10": -0.11}}, {"quantity": "reaction energy to the lowest product found", "definition": "The same equation's energy, to the lowest product of a separate search over sites and conformers, which a learned potential proposed and DFT relaxed. No path to that product was calculated. This case's series take this value. Its route or site: directly. In it Ga101 is bonded to O110, O99, O111 and Cl121; Ga103 is bonded to O112, O115, O97 and Cl121; O111 is bonded to Ga104, Ga101 and Ga85. The lowest product also has Ga85–O111, O90–Ga104, Ga101–Cl121, Ga103–Cl121 and Ga105–Cl123 formed, and Ga102–Cl123, Ga104–Cl123 and Ga105–Cl121 parted, which its energy includes.", "eV": {"r²SCAN+rVV10": 2.35, "HSE06-D3(BJ)": 2.27, "rev-vdW-DF2": 2.05, "RPBE": 1.6}, "agreement": "The slab's 3 methods with dispersion agree on the sign, and span 0.30 eV, or 13% of r²SCAN+rVV10's value. RPBE, without dispersion, has the same sign as r²SCAN+rVV10."}, {"quantity": "reaction energy before anything leaves", "definition": "The energy of the path's end less that of the surface before the step.", "eV": {"r²SCAN+rVV10": 1.05, "HSE06-D3(BJ)": 1.06, "rev-vdW-DF2": 0.97, "RPBE": 1.03}, "agreement": "The slab's 3 methods with dispersion agree on the sign, and span 0.09 eV, or 9% of r²SCAN+rVV10's value. RPBE, without dispersion, has the same sign as r²SCAN+rVV10.", "zero_point_term_to_add_eV": {"r²SCAN+rVV10": 0.0}}, {"quantity": "desorption energy of what leaves", "definition": "The energy of the products apart less that of the path's end. It includes the surface's relaxation afterwards, and no barrier to it was searched for.", "eV": {"r²SCAN+rVV10": 1.45, "HSE06-D3(BJ)": 1.38, "rev-vdW-DF2": 1.29, "RPBE": 0.96}, "agreement": "The slab's 3 methods with dispersion agree on the sign, and span 0.16 eV, or 11% of r²SCAN+rVV10's value. RPBE, without dispersion, has the same sign as r²SCAN+rVV10.", "zero_point_term_to_add_eV": {"r²SCAN+rVV10": -0.1}}], "states": {"about": "All of these are r²SCAN+rVV10's, unless a key names another method. An atom's number is its place in the cell, and a bonded neighbour is any atom within about 1.3 times the sum of the covalent radii, which at a saddle can be a mere contact. Energies count from the surface before the step, with any arriving gas far away. An imaginary wavenumber is from DFT's curvature along a direction that the optimiser's model gave, so its size is roughly a lower limit. Stiff vibrations are the harmonic ones above 1300 cm⁻¹, of the atoms around the reacting bonds alone. A slab's gap and edges are those of the whole thin slab at its k-points, surface states and underside included, so they aren't the material's own. Where a molecule has no bound empty level, its LUMO is a state of its box. The dipole is the whole cell's, and is positive where its positive end is on top. Bader's charges are from VASP's smooth valence density, in basins that critic2 found, and in tests lay up to 0.23 e from those of our DFT code (about 6% of Si's, and 10% of H's). ", "in_order": [{"state": "the surface before the step", "is": "a minimum", "energy_eV": 0.0, "lengths_Å": {"O113–H124": 3.2, "O111–H124": 0.97, "O113–Ga101": 1.92, "O113–Ga103": 1.97}, "stiff_vibrations_per_cm": [3480, 3769], "bonded_neighbours_Å": {"Ga101": "O110 1.76, O99 1.85, O113 1.92, O111 2.00", "Ga103": "O112 1.78, O97 1.87, O115 1.90, O113 1.97", "O111": "H124 0.97, Ga104 1.92, Ga101 2.00", "O113": "H122 0.98, Ga101 1.92, Ga103 1.97", "H124": "O111 0.97"}, "bader_charges_e": {"Ga101": 1.9, "Ga103": 1.9, "O111": -1.29, "O113": -1.3, "H124": 0.65}, "gap_eV": {"r²SCAN+rVV10": 1.86, "HSE06-D3(BJ)": 3.04}, "band_edges_from_the_vacuum_eV": {"r²SCAN+rVV10": {"highest_filled": -6.16, "lowest_empty": -4.3}, "HSE06-D3(BJ)": {"highest_filled": -6.97, "lowest_empty": -3.92}}, "dipole_e_Å": 0.14}, {"state": "the path's start", "is": "a minimum", "energy_eV": 0.85, "lengths_Å": {"O113–H124": 1.67, "O111–H124": 1.0, "O113–Ga101": 1.83, "O113–Ga103": 3.73}, "other_bonds_since_the_reactants": "Ga85–O111 and Ga101–Cl121 formed, and Ga101–O111 parted"}, {"state": "the saddle", "is": "a saddle", "energy_eV": 1.44, "lengths_Å": {"O113–H124": 1.03, "O111–H124": 1.58, "O113–Ga101": 1.98, "O113–Ga103": 3.66}, "angles_deg": {"O111–H124–O113": 138, "Ga101–O113–H124": 89, "Ga103–O113–H124": 90}, "stiff_vibrations_per_cm": [1549, 2701, 3756], "bonded_neighbours_Å": {"Ga101": "O110 1.74, O99 1.82, O113 1.98, O111 2.36, Cl121 2.60", "Ga103": "O112 1.74, O115 1.82, O97 1.84", "O111": "Ga104 1.83, Ga85 1.98, Ga101 2.36", "O113": "H122 0.97, H124 1.03, Ga101 1.98", "H124": "O113 1.03"}, "bader_charges_e": {"Ga101": 1.83, "Ga103": 1.8, "O111": -1.3, "O113": -1.3, "H124": 0.69}, "gap_eV": {"r²SCAN+rVV10": 1.93, "HSE06-D3(BJ)": 3.11}, "dipole_e_Å": 0.38, "other_bonds_since_the_reactants": "Ga85–O111 and Ga101–Cl121 formed"}, {"state": "the path's end", "is": "a minimum", "energy_eV": 1.05, "lengths_Å": {"O113–H124": 0.97, "O111–H124": 3.04, "O113–Ga101": 1.99, "O113–Ga103": 3.1}, "stiff_vibrations_per_cm": [1571, 2997, 3763], "bonded_neighbours_Å": {"Ga101": "O110 1.75, O99 1.84, O111 1.89, O113 1.99", "Ga103": "O112 1.74, O115 1.82, O97 1.84", "O111": "Ga104 1.85, Ga101 1.89, Ga85 2.14", "O113": "H124 0.97, H122 1.01, Ga101 1.99", "H124": "O113 0.97"}, "bader_charges_e": {"Ga101": 1.85, "Ga103": 1.8, "O111": -1.26, "O113": -1.32, "H124": 0.68}, "gap_eV": {"r²SCAN+rVV10": 1.89, "HSE06-D3(BJ)": 3.07}, "dipole_e_Å": 0.27, "other_bonds_since_the_reactants": "Ga85–O111 formed"}, {"state": "the surface after the step", "is": "a minimum", "bonded_neighbours_Å": {"Ga101": "O110 1.74, O99 1.83, O111 1.91, Cl121 2.66", "Ga103": "O112 1.74, O115 1.82, O97 1.84", "O111": "Ga104 1.86, Ga101 1.91, Ga85 2.14"}, "bader_charges_e": {"Ga101": 1.79, "Ga103": 1.8, "O111": -1.24}, "gap_eV": {"r²SCAN+rVV10": 1.86, "HSE06-D3(BJ)": 3.04}, "band_edges_from_the_vacuum_eV": {"r²SCAN+rVV10": {"highest_filled": -6.39, "lowest_empty": -4.53}, "HSE06-D3(BJ)": {"highest_filled": -7.18, "lowest_empty": -4.15}}, "dipole_e_Å": 0.01, "other_bonds_since_the_reactants": "Ga85–O111 and Ga101–Cl121 formed"}, {"state": "the leaving gas", "is": "a molecule of H₂O", "lengths_Å": {"O113–H124": 0.96}, "stiff_vibrations_per_cm": [1634, 3782, 3886], "bonded_neighbours_Å": {"O113": "H122 0.96, H124 0.96", "H124": "O113 0.96"}, "bader_charges_e": {"O113": -1.25, "H124": 0.62}, "homo_lumo_gap_eV": {"r²SCAN+rVV10": 7.19, "HSE06-D3(BJ)": 7.96}}]}, "structures": {"about": "Positions in Å of the reacting groups and the atoms that hold them, with the vacuum along +z. The minima and saddles are r²SCAN+rVV10's. The slab is periodic in its plane, so two bonded atoms may be printed a cell apart.", "the path's start": "Ga85 4.49 -1.85 12.30; O97 1.58 -0.02 12.21; O99 4.27 0.07 12.36; Ga101 4.65 1.05 13.91; Ga103 1.48 -1.38 13.46; Ga104 7.52 -1.14 13.72; O110 5.93 2.22 13.68; O111 5.81 -1.89 13.85; O112 -0.11 -1.97 13.80; O113 4.51 -0.16 15.27; O115 3.05 -2.25 13.76; Cl121 2.98 2.54 14.87; H122 4.71 0.23 16.13; H124 5.29 -1.46 14.59", "the saddle": "Ga85 4.56 -1.86 12.35; O97 1.54 -0.05 12.20; O99 4.16 0.04 12.28; Ga101 4.80 0.75 13.83; Ga103 1.45 -1.42 13.44; Ga104 7.49 -1.08 13.73; O110 6.04 1.96 13.81; O111 5.70 -1.43 13.91; O112 -0.14 -2.00 13.80; O113 4.25 -0.22 15.47; O115 3.03 -2.25 13.80; Cl121 3.06 2.43 14.80; H122 4.62 0.16 16.28; H124 4.82 -1.02 15.16", "the path's end": "Ga85 4.49 -1.89 12.25; O97 1.55 -0.02 12.19; O99 4.18 -0.02 12.20; Ga101 5.04 0.41 13.76; Ga103 1.48 -1.36 13.45; Ga104 7.52 -1.09 13.75; O110 5.91 1.93 13.76; O111 5.70 -1.35 13.94; O112 -0.11 -1.97 13.80; O113 3.50 0.38 15.02; O115 3.03 -2.25 13.78; Cl121 2.95 3.24 15.46; H122 3.25 1.32 15.28; H124 3.62 -0.16 15.81"}, "notes_on_the_results": {"doubts": ["The path's start lies 0.85 eV above the surface before the step. No path up to it was converged, so a higher saddle may lie there.", "By the path's start O111 and O113 have already moved by over 1 Å, with Ga85–O111 and Ga101–Cl121 formed, and Ga101–O111 and Ga103–O113 parted. No saddle was located for that, and one may lie higher."]}, "run_times": ["search for the lowest product with the learned potential PET-MAD and D3(BJ), 3 runs (122 to 124 atoms): 290 to 536 s each on 16 vCPUs (AMD EPYC).", "r²SCAN+rVV10 relaxation in VASP, with the learned potential PET-MAD choosing the steps, 13 runs (120 to 124 atoms): 759 to 2,554 s each on 32 vCPUs (AMD EPYC, Intel Xeon).", "r²SCAN+rVV10 single point in VASP, after a rough start in RPBE, 18 runs (120 to 124 atoms): 517 to 24,914 s each on 32 vCPUs (AMD EPYC, Intel Xeon).", "r²SCAN+rVV10 relaxation of a molecule in VASP, with the learned potential PET-MAD choosing the steps, 2 runs (2 to 3 atoms): 57 to 81 s each on 8 vCPUs (AMD EPYC).", "r²SCAN+rVV10 single point of a molecule in VASP, after a rough start in RPBE, 2 runs (2 to 3 atoms): 91 to 98 s each on 8 vCPUs (AMD EPYC).", "relaxations with the learned potential PET-MAD and D3(BJ), 3 runs (121 to 124 atoms): 171 to 454 s each on 8 vCPUs (AMD EPYC, Intel Xeon).", "search for the step's paths with the learned potential PET-MAD and D3(BJ) (124 atoms): 1,238 s on 16 vCPUs (Intel Xeon).", "starts for a second search with the learned potential PET-MAD and D3(BJ) (124 atoms): 411 s on 8 vCPUs (AMD EPYC).", "searches for saddles and their ends with a learned potential, and not DFT (124 atoms): 29 s on one shared H100.", "single points on a second search's paths with the learned potential PET-MAD and D3(BJ) (124 atoms): 83 s on 4 vCPUs (AMD EPYC).", "r²SCAN+rVV10 search for saddles and their ends in VASP, with the learned potential PET-MAD choosing the steps (124 atoms): 23,501 s on 32 vCPUs (Intel Xeon).", "first guesses at the step's saddles with the learned potential PET-MAD and D3(BJ) (124 atoms): 346 s on 16 vCPUs (AMD EPYC).", "relaxations with a learned potential, and not DFT (121 atoms): 5 s on one shared H100.", "checks of the proposed structures with the learned potential PET-MAD and D3(BJ) (124 atoms): 35 s on 8 vCPUs (Intel Xeon).", "rev-vdW-DF2 single point in VASP, after a rough start in RPBE, 5 runs (121 to 124 atoms): 475 to 828 s each on 16 vCPUs (AMD EPYC, Intel Xeon).", "RPBE single point in VASP, after a rough start in RPBE, 5 runs (121 to 124 atoms): 391 to 477 s each on 16 vCPUs (AMD EPYC, Intel Xeon).", "HSE06-D3(BJ) single point in VASP, after a rough start in RPBE, 5 runs (121 to 124 atoms): 1,209 to 2,002 s each on 32 vCPUs (AMD EPYC, Intel Xeon).", "rev-vdW-DF2 single point of a molecule in VASP, after a rough start in RPBE (3 atoms): 39 s on 8 vCPUs (AMD EPYC).", "RPBE single point of a molecule in VASP, after a rough start in RPBE (3 atoms): 20 s on 8 vCPUs (AMD EPYC).", "HSE06-D3(BJ) single point of a molecule in VASP, after a rough start in RPBE (3 atoms): 25 s on 8 vCPUs (AMD EPYC).", "r²SCAN+rVV10 force constants by finite differences in VASP, 4 runs (121 to 124 atoms): 10,034 to 18,614 s each on 32 vCPUs (AMD EPYC, Intel Xeon).", "r²SCAN+rVV10 force constants by finite differences in VASP (3 atoms): 436 s on 8 vCPUs (AMD EPYC)."]}